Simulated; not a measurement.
{"formula": "PuNiC2", "space_group": "Amm2", "property": "altermagnetism and spin splitting", "method": {"name": "r²SCAN", "program": "dft", "known_error": "Its classing of a given order agreed with a second analysis for all 137 antiferromagnets in our tests, so it is as sure as the calculated order and structure."}, "notes": ["The values leave out spin–orbit coupling.", "The remaining notes are on the crystal's structure and ground state.", "A partly filled 5f shell has several states in r²SCAN, and a calculation can end in one that is up to 0.1 eV per atom above the lowest, with another gap and another ranking of the magnetic orders. In our tests, r²SCAN's volumes for metals with moments on plutonium ran from 6% too small to 10% too large.", "The moments on plutonium are the spins alone, without the orbital moment, which opposes the spin and is usually as large or larger. The real moments on plutonium, and their order, may be quite different, and in many such metals they vanish. With five 5f electrons plutonium's real moment is about 1 μB at most, and with six it is zero, so a larger spin here doesn't mean a larger real moment.", "DFT can miss strong correlation in the 5f bands of plutonium, so the real states at the Fermi level may be quite different.", "r²SCAN can give a metal moments that are too large, or that the real one lacks, and can choose the wrong order."], "caution": "The crystal's structure or ground state is in some doubt; see the notes after the results.", "values": {"is_altermagnet": false, "largest_spin_moment_within_a_sphere_μB": 4.69}, "structure": {"cell": {"a": 3.747, "b": 4.53, "c": 5.982}, "sites": [["Pu", "2a", 0, 0, 0], ["Ni", "2b", 0.5, 0, 0.3908], ["C", "4e", 0.5, 0.1518, 0.6996]], "relaxed_in": "r²SCAN", "starting_structure": "a calculated one from the Materials Project"}, "ground_state": {"method": "r²SCAN", "program": "dft", "energy_above_hull_meV_per_atom": 0, "magnetic_order": "antiferromagnetic"}, "notes_on_the_results": {"notes": ["In the calculated order, spins are opposed in 1/3 of the Pu–Pu pairs at 3.75 Å and in none at 4.53 Å. The real crystal's pattern can be another.", "It isn't an altermagnet, since a translation takes one spin's atoms to the other's, which makes the two spins' bands the same at every k-point. None of the orders that were searched is one.", "The remaining notes are on the crystal's structure and ground state.", "Spin–orbit coupling takes the ground state's density of states at the Fermi level from 0.46 to 0.66 per eV per atom. So large a change may come from a sharp peak, and is then unreliable."]}}